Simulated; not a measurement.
{"formula": "YPd9In2", "space_group": "P4/mmm", "property": "electric field gradients and quadrupole couplings", "method": {"name": "r²SCAN", "program": "our DFT code", "known_error": "In our tests on 74 crystals, 83 quadrupole couplings of various elements lay typically 10% from the measured ones, and within 25% four times in five, though small ones can be far off."}, "notes": ["The gradients are for atoms at rest. Vzz is the tensor's principal value of largest size. A coupling is the size of eQVzz/h, for the isotope's tabulated quadrupole moment Q (Stone, IAEA, INDC(NDS)-0833, 2021). A site's number counts its element's sites in the structure's order.", "Spin–orbit coupling is left out, which can move the gradients at and beside In. In our tests it moved some heavy elements' by next to nothing, and Bi's in Bi₂Se₃ by over half."], "caution": "Some of these results are doubtful; see the notes after them.", "values": {"sites": {"Y": {"Vzz_1e21_V_per_m2": -0.15, "asymmetry": 0.0}, "Pd1": {"Vzz_1e21_V_per_m2": -12.9, "asymmetry": 0.0, "isotope": "105Pd", "quadrupole_coupling_size_MHz": 206, "highest_NQR_line_MHz": 61.7}, "Pd2": {"Vzz_1e21_V_per_m2": -3.84, "asymmetry": 0.07, "isotope": "105Pd", "quadrupole_coupling_size_MHz": 61.3, "highest_NQR_line_MHz": 18.4}, "Pd3": {"Vzz_1e21_V_per_m2": -4.36, "asymmetry": 0.0, "isotope": "105Pd", "quadrupole_coupling_size_MHz": 69.5, "highest_NQR_line_MHz": 20.9}, "Pd4": {"Vzz_1e21_V_per_m2": -7.23, "asymmetry": 0.17, "isotope": "105Pd", "quadrupole_coupling_size_MHz": 115, "highest_NQR_line_MHz": 34.4}, "In": {"Vzz_1e21_V_per_m2": -0.52, "asymmetry": 0.0, "Vzz_axis": "along c", "isotope": "115In", "quadrupole_coupling_size_MHz": 9.77, "highest_NQR_line_MHz": 1.63}}}, "structure": {"cell": {"a": 4.042, "c": 12.046}, "sites": [["Y", "1a", 0, 0, 0], ["Pd", "1c", 0.5, 0.5, 0], ["Pd", "2e", 0, 0.5, 0.5], ["Pd", "2h", 0.5, 0.5, 0.3347], ["Pd", "4i", 0, 0.5, 0.1734], ["In", "2g", 0, 0, 0.338]], "relaxed_in": "r²SCAN", "starting_structure": "a calculated one from the Alexandria database"}, "ground_state": {"method": "r²SCAN", "program": "our DFT code", "energy_above_hull_meV_per_atom": 20, "magnetic_order": "none"}, "notes_on_the_results": {"notes": ["At In, a coarser mesh of k-points changes the gradient by 11%.", "By Löwdin's projections, In's p orbital along the axis of Vzz holds 0.67 electrons, and the two across it 0.66 each on average. These counts move charge from anions to cations, so they compare only between sites with like neighbours, and to about 0.03 electron. In our tests an imbalance of under 0.2 electron followed the gradient poorly.", "The gradient at Pd1, Pd2, Pd3 and Pd4 is what is left of large parts that cancel. In our repeats of gradients over 0.3 × 10²¹ V/m² that passed our other checks, our DFT code's and VASP's sizes differed by over a quarter at 3 of 36 sites of Pd and 12 of 55 of Pt.", "At Y, Pd1, Pd2, Pd3 and Pd4, a coarser mesh of k-points may change the gradient by up to a quarter, or by 0.04 × 10²¹ V/m² where it is small."]}, "run_times": {"this_property": ["Our DFT code, r²SCAN single point with electric field gradients (12 atoms, 968 k-points): 14 s on 16 vCPUs (AMD EPYC).", "Our DFT code, r²SCAN single point with electric field gradients (12 atoms, 432 k-points): 25 s on 4 vCPUs (AMD EPYC).", "Our DFT code, r²SCAN single point (12 atoms, 432 k-points): 40 s on 4 vCPUs (AMD EPYC).", "Together these used 8.1 vCPU-minutes."]}}